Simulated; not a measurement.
{"formula": "La4ON3", "space_group": "Pm-3m", "property": "orbital make-up of the electronic states", "method": {"name": "r²SCAN, with Löwdin's projections of the states", "program": "our DFT code", "known_error": "In our tests on 61 crystals, our DFT code and VASP agreed within 0.05 eV on a centre and 1 point on a share nine times in ten, but another choice of orbitals often changes a share by 10 to 60% of itself, and typically moves a centre by 0.1 eV, or by 0.3 for an early metal's d and 0.7 for a metal's p."}, "notes": ["Our DFT code projects the states on free atoms' orbitals, made orthogonal by Löwdin's method, and our own script averages over energy, so counts and shares are approximate.", "A shell's centre is the mean energy of the middle 80% of its filled states, over all its element's atoms, and its marks are the means around their 10% and 90% points. Its count includes its share of the bonds, so a formally empty shell has one too.", "What a shell has below the lowest energy that is counted, as in the 2s bands of N, O and F, is left out, so its count can be short.", "Energies are from the Fermi level, and states are counted down to −12 eV. A shell may have gaps between its marks, so its centre is a mean and needn't be a level. Weight in a distant band can pull a mark far out, and the centre too.", "Densities of states are of both spins, and are converged to about 5%, except beside narrow peaks and in dips. Those at the Fermi level are averaged over about 0.1 eV, so beside a steep edge they take in its tail.", "The rest of the states lies in shells that aren't named, such as most elements' outer s, or in no orbital, as between the atoms. Most metals' empty p shells aren't projected on, so their neighbours' counts and shares take in part of that weight.", "The d shell of La is wide enough to take in part of the neighbours' states, so its weight in the filled states and at the Fermi level can be too high.", "The f shell of La is empty in the free atom, so its count is mixed in from other states, and its weight in the filled states and at the Fermi level depends much on the projection."], "values": {"filled_shells": {"La 5d": {"electrons_per_atom": 1.4, "centre_eV": -2.66, "lower_mark_eV": -4.6, "upper_mark_eV": -0.7}, "La 4f": {"electrons_per_atom": 0.2, "centre_eV": -2.42, "lower_mark_eV": -4.3, "upper_mark_eV": -1.0}, "O 2p": {"electrons_per_atom": 4.8, "centre_eV": -4.78, "lower_mark_eV": -5.4, "upper_mark_eV": -4.2}, "N 2p": {"electrons_per_atom": 4.0, "centre_eV": -2.48, "lower_mark_eV": -3.4, "upper_mark_eV": -1.6}}, "states_at_the_fermi_level_per_eV_per_atom": 0.2, "mean_states_per_eV_per_atom_in_ranges_from_the_fermi_level": {"−1.5 to 0 eV": 0.13, "−0.3 to 0 eV": 0.19, "0 to 0.3 eV": 0.23, "0 to 1.5 eV": 0.39}, "shares_at_the_fermi_level_percent": {"La 5d": 77, "La 4f": 11, "N 2p": 10, "O 2p": 1, "the rest": 1}, "states_at_the_fermi_level_per_eV_per_atom_of_its_element": {"La 5d": 0.31, "La 4f": 0.043, "O 2p": 0.016, "N 2p": 0.054}}, "structure": {"cell": {"a": 5.26}, "sites": [["La", "1a", 0, 0, 0], ["La", "3c", 0, 0.5, 0.5], ["O", "1b", 0.5, 0.5, 0.5], ["N", "3d", 0.5, 0, 0]], "relaxed_in": "r²SCAN", "starting_structure": "a calculated one from the Open Quantum Materials Database"}, "ground_state": {"method": "r²SCAN", "program": "our DFT code", "energy_above_hull_meV_per_atom": 13, "magnetic_order": "none"}, "notes_on_the_results": {"notes": ["Within 1.5 eV of the Fermi level the density of states, per eV and atom and averaged over about 0.1 eV, is highest (0.60) at +1.30 eV. Within 1.5 eV of the Fermi level it is lowest (0.017) at −1.05 eV.", "The remaining notes are on the crystal's structure and ground state.", "The crystal lies 13 meV per atom above another structure of this formula, one from Alexandria in space group Cmmm."]}, "run_times": {"this_property": ["Our DFT code, r²SCAN single point with density of states (8 atoms, 7×7×7 k-mesh, 13×13×13 k-mesh for the density of states): 13 s on 4 vCPUs (AMD EPYC)."]}}